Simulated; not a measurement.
{"formula": "Au8InAl2", "space_group": "C2/m", "property": "relaxed structure and formation energy", "method": {"name": "r²SCAN", "program": "dft", "known_error": "On alloys and other crystals with few anions or none in our tests, it missed measured formation enthalpies by 0.05 eV per atom and volumes by 1.5% on average. Its competing phases and elements may have used any of our builds. Put on one zero, their energies agreed within 0.13 meV per atom in nine of ten, but about one magnetic run in fifty ended in another state."}, "notes": ["A learned potential took the relaxation's first steps, and DFT finished it. No distortion of lower symmetry was looked for, except any that an order of spins or orbitals brings, so the crystal may be unstable against one.", "The values with spin–orbit coupling rest on a further run, with no atom moved. All the others leave it out.", "The hull is built from a list of measured and predicted phases of these elements, in the same method. Most of those were relaxed by a learned potential and then loosely by DFT, which in a few left the potential's cell as it was.", "In our tests the cohesive energies of 22 transition metals missed by 0.4 eV per atom on average, and a compound carries its elements' errors in proportion.", "The states at the Fermi level are averaged over about 0.1 eV.", "A label such as Au1 counts that element's sites, in the structure's order.", "The formation energy is relative to fcc Au, tetragonal In and fcc Al.", "Our list of phases has no other structure of this formula, so none was compared."], "structure": {"cell": {"a": 15.702, "b": 3.896, "c": 6.622, "beta": 106.53}, "sites": [["Au", "4i", 0.0927, 0, 0.4521], ["Au", "4i", 0.1777, 0, 0.9352], ["Au", "4i", 0.3273, 0, 0.7404], ["Au", "4i", 0.4536, 0, 0.2669], ["In", "2a", 0, 0, 0], ["Al", "4i", 0.2919, 0, 0.3336]], "relaxed_in": "r²SCAN", "before_relaxation": {"source": "a calculated one from the Alexandria database", "space_group": "C2/m", "cell": {"a": 15.441, "b": 4.025, "c": 6.705, "beta": 107.61}, "sites": [["Au", "4i", 0.0981, 0, 0.4645], ["Au", "4i", 0.1782, 0, 0.9365], ["Au", "4i", 0.3321, 0, 0.747], ["Au", "4i", 0.4564, 0, 0.2674], ["In", "2a", 0, 0, 0], ["Al", "4i", 0.29, 0, 0.3342]]}}, "values": {"formation_energy_eV_per_atom": -0.217, "energy_above_hull_meV_per_atom": 23, "cohesive_energy_eV_per_atom": 3.58, "band_gap_eV": 0.0, "states_at_fermi_level_per_eV_per_atom": 0.23, "unenhanced_sommerfeld_coefficient_mJ_per_K2_per_mol_of_atoms": 0.55, "density_g_per_cm3": 14.92, "volume_Å3_per_atom": 17.65, "magnetic_order": "none", "formation_energy_with_spin_orbit_eV_per_atom": -0.226, "band_gap_with_spin_orbit_eV": 0.0, "states_at_fermi_level_with_spin_orbit_per_eV_per_atom": 0.23, "dimensions_of_bonding": 3, "is_polar": false, "nearest_neighbours_Å": {"Au–Al": 2.59, "Au–In": 2.86}, "neighbours": {"Au1": "2 Al at 2.76 Å, 8 Au at 2.81 to 3.15 Å and 1 In at 2.93 Å", "Au2": "3 Al (1 at 2.74 and 2 at 2.77 Å), 8 Au at 2.87 to 3.10 Å and 1 In at 2.94 Å [cuboctahedron]", "Au3": "3 Al (1 at 2.59 and 2 at 2.65 Å), 7 Au (5 at 2.81 to 2.98 and 2 at 3.46 to 3.49 Å) and 2 In at 3.38 Å", "Au4": "1 Al at 2.70 Å, 2 In at 2.86 Å and 9 Au (7 at 2.87 to 3.02 and 2 at 3.46 to 3.49 Å)", "In": "12 Au (8 at 2.86 to 2.94 and 4 at 3.38 Å) [distorted cuboctahedron]", "Al": "9 Au at 2.59 to 2.77 Å"}, "shortest_distances_of_other_pairs_Å": {"Al–Al": 3.47, "In–In": 3.9}, "lowest_mixture_of_other_formulas": [{"formula": "Au4Al", "space_group": "P2_13", "share_of_atoms": 0.568, "formation_energy_eV_per_atom": -0.212, "structure_is_from": "the Materials Project"}, {"formula": "Au8Al3", "space_group": "R-3c", "share_of_atoms": 0.25, "formation_energy_eV_per_atom": -0.274, "structure_is_from": "the Materials Project"}, {"formula": "AuIn", "space_group": "Cmcm", "share_of_atoms": 0.182, "formation_energy_eV_per_atom": -0.28, "structure_is_from": "our own calculations"}], "energy_above_that_mixture_meV_per_atom": 23}, "notes_on_the_results": {"notes": ["No lower state came from starting with parallel spins."]}, "run_times": {"relaxation_and_ground_state": ["The learned potential PET-MAD, first guess at the structure, which DFT may not use (11 atoms): 17 s on 4 vCPUs (AMD EPYC).", "r²SCAN single point, 2 runs (11 atoms): 15 s (200 k-points, light settings) and 22 s (60 k-points, spin-polarised) on 4 vCPUs (AMD EPYC).", "r²SCAN single point, 3 runs (11 atoms): from 8 s (200 k-points, spin-polarised, light settings) to 16 s (450 k-points) on 16 vCPUs (AMD EPYC), summing to 34 s.", "r²SCAN relaxation, 2 runs (11 atoms): 14 s (200 k-points, 8 steps) and 35 s (450 k-points, 7 steps) on 16 vCPUs (AMD EPYC).", "r²SCAN single point with band energies (11 atoms, 240 k-points, bands at 333 k-points): 17 s on 16 vCPUs (AMD EPYC).", "r²SCAN single point with density of states (11 atoms, 135 k-points, 1,080-point k-mesh for the density of states): 12 s on 16 vCPUs (AMD EPYC).", "r²SCAN+SOC single point with density of states (11 atoms, 135 k-points, 1,080-point k-mesh for the density of states): 56 s on 16 vCPUs (AMD EPYC).", "Together these used 48 vCPU-minutes."]}}